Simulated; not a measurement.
{"formula": "LuYO2(O2)", "space_group": "Cm", "property": "lattice thermal conductivity", "of": {"temperature_K": 600}, "method": {"name": "the phonons' Boltzmann equation with three-phonon, four-phonon and isotope scattering, and wave-like tunnelling between branches, on forces from r²SCAN", "program": "The DFT code, phono3py 4.13 and FourPhonon 1.3, with our own scripts for the force constants", "known_error": "In our test of r²SCAN near 300 K on 44 crystals that are bonded in three dimensions, it lay typically 13% above single crystals' measured values and 50% above polycrystals', and one in ten was off by a factor of 2."}, "notes": ["Lu and Y are ordered here on sites with like surroundings, over which a real sample may mix them at random. The conductivity is the ordered model's. Scattering by disorder is left out, so the disordered alloy's may be several times lower, above all where it mixes unlike masses.", "The conductivity is a mean over directions, for the perfect lattice as it is at 0 K, whether or not that survives to this temperature.", "The force constants were fitted to the forces in 244 randomly displaced supercells, with Born charges found by perturbation theory with r²SCAN.", "The strongest bonds set the cubic forces' share, which says little of a loosely held atom.", "The carriers' medians are weighted by the heat that each mode carries, and that of the free path needn't be the product of the other two. These medians follow whichever modes still carry the heat, so more scattering can raise them.", "Branches are counted from the lowest at each wavevector.", "The phonons' mesh has 1,890 wavevectors, and a listed mode's share of the heat is that of all its equivalent wavevectors together. The modes nearest Γ also stand for the longer waves that the mesh misses, so their shares, and those of the lowest frequencies, depend on the mesh.", "Tunnelling between branches is in the conductivity, and is left out of the shares of the heat and of the medians.", "The grains' walls are taken to scatter every phonon. The values by axis within one grain have the bulk crystal's tunnelling.", "Wavevectors q are in the reciprocal axes of the conventional cell.", "The remaining notes are on the crystal's structure and ground state.", "The gap in r²SCAN is typically 20 to 30% too narrow, by our tests."], "values": {"conductivity_W_per_m_K": 7.2, "conductivity_by_axis_W_per_m_K": {"a": 8.1, "b": 7.6, "c": 5.7}, "isotopically_pure_conductivity_W_per_m_K": 7.2, "conductivity_in_100_nm_grains_W_per_m_K": 5.2, "conductivity_by_axis_within_one_100_nm_grain_W_per_m_K": {"a": 6.2, "b": 5.6, "c": 3.8}, "frequency_below_which_heat_is_carried_in_100_nm_grains_cm-1": {"50%": 94, "90%": 230}, "percent_of_heat_by_the_lowest_three_branches_in_100_nm_grains": 72, "lattice_thermal_diffusivity_mm2_per_s": 2.3, "isochoric_heat_capacity_MJ_per_m3_K": 3.09, "heat_carriers": {"median_free_path_nm": 23, "median_speed_km_per_s": 3.0, "median_lifetime_ps": 7.2, "percent_of_heat_capacity_that_carries_half_the_heat": 1.4}, "frequency_below_which_heat_is_carried_cm-1": {"50%": 77, "90%": 194}, "percent_of_heat_by_frequency_cm-1": {"0 to 50": 29, "50 to 100": 37, "100 to 150": 17, "150 to 200": 8, "200 to 250": 3, "250 to 300": 1, "300 to 350": 2, "over 350": 4}, "percent_of_heat_by_branch": {"1": 25, "2": 28, "3": 26, "4": 6, "5": 6, "6": 3, "7 to 18": 6}, "modes_that_carry_the_most_heat": [{"branch": 3, "at": "q = (0, 1/15, 0)", "equivalent_wavevectors": 2, "frequency_cm-1": 35, "speed_km_per_s": 5.5, "lifetime_ps": 51, "percent_of_heat": 2.3}, {"branch": 3, "at": "q = (0, 0, 1/9)", "equivalent_wavevectors": 2, "frequency_cm-1": 34, "speed_km_per_s": 5.6, "lifetime_ps": 46, "percent_of_heat": 2.1}, {"branch": 2, "at": "q = (0, 1/15, 0)", "equivalent_wavevectors": 2, "frequency_cm-1": 22, "speed_km_per_s": 3.5, "lifetime_ps": 120, "percent_of_heat": 2.1}, {"branch": 3, "at": "q = (0, 1/15, 1/9)", "equivalent_wavevectors": 4, "frequency_cm-1": 51, "speed_km_per_s": 5.8, "lifetime_ps": 23, "percent_of_heat": 2.0}, {"branch": 3, "at": "q = (1/7, 1/15, 0)", "equivalent_wavevectors": 4, "frequency_cm-1": 56, "speed_km_per_s": 5.7, "lifetime_ps": 17, "percent_of_heat": 1.5}, {"branch": 2, "at": "q = (0, 0, 1/9)", "equivalent_wavevectors": 2, "frequency_cm-1": 22, "speed_km_per_s": 4.3, "lifetime_ps": 56, "percent_of_heat": 1.5}, {"branch": 3, "at": "q = (1/7, 0, 0)", "equivalent_wavevectors": 2, "frequency_cm-1": 41, "speed_km_per_s": 6.2, "lifetime_ps": 21, "percent_of_heat": 1.4}, {"branch": 2, "at": "q = (1/7, 0, 0)", "equivalent_wavevectors": 2, "frequency_cm-1": 25, "speed_km_per_s": 4.1, "lifetime_ps": 43, "percent_of_heat": 1.3}], "heat_capacity_weighted_anharmonic_linewidth_percent_of_frequency": 3.0, "cubic_forces_at_classical_thermal_displacements_percent_of_harmonic": 25, "four_phonon_percent_of_heat_carrying_phonons_scattering": 6, "tunnelling_percent_of_conductivity": 4}, "structure": {"cell": {"a": 6.77, "b": 3.65, "c": 6.103, "beta": 96.04}, "sites": [["Lu", "2a", 0, 0, 0], ["Y", "2a", 0.3635, 0, 0.457], ["O", "2a", 0.0346, 0, 0.3693], ["O", "2a", 0.327, 0, 0.0773], ["O", "2a", 0.5872, 0, 0.7842], ["O", "2a", 0.7745, 0, 0.6817]], "relaxed_in": "r²SCAN", "starting_structure": "a calculated one from the Alexandria database"}, "ground_state": {"method": "r²SCAN", "program": "dft", "energy_above_hull_meV_per_atom": 17, "magnetic_order": "none"}, "notes_on_the_results": {"notes": ["The conductivity would be 6% higher without four-phonon scattering, and 1% lower in the relaxation-time approximation.", "Our own correction for the longest sound waves, which phono3py's mesh samples poorly, gives 10% of the conductivity.", "Tunnelling isn't calculated again for the mean values without four-phonon scattering, with one isotope of each element and in grains, but is held at 0.29 W/(m K).", "By the fitted force constants, the lowest optical mode at Γ is 122 cm⁻¹, moving the atoms mostly along b, with 53% of its kinetic energy on Y and 38% on Lu; and the lowest mode of the waves that double the cell, at q = (0, 0, 1/2), is 70 cm⁻¹, moving the atoms mostly along b, with 81% of its kinetic energy on Lu.", "A separate calculation of its harmonic spectrum, by frozen waves, found no imaginary mode at its own wavevectors."]}, "run_times": {"this_property": ["Drawing of randomly displaced supercells: 1 s on 4 vCPUs (Intel Xeon).", "r²SCAN single point, 248 runs: from 5 s (18 atoms, 2×2×2 k-mesh) to 22 s (30 atoms, 16 k-points) on 4 vCPUs (AMD EPYC), summing to 44 min.", "r²SCAN DFPT permittivity and Born charges with their ground state (6 atoms, 128 k-points, further k-points of its own for the field's response): 6 s on 16 vCPUs (AMD EPYC).", "phono3py and FourPhonon, phonon Boltzmann transport with three-phonon scattering and randomly sampled four-phonon processes, after a fit of force constants to given forces (6 atoms, 1,890 three-phonon q-points): 5.9 min on 16 vCPUs (Intel Xeon).", "Together these used 4.5 vCPU-hours."]}}